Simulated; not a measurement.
{"reaction": "[Ca(H₂O)₈]²⁺ + SO₄²⁻ ⇌ [Ca(SO₄)(H₂O)₇] + H₂O", "what": "Binding of SO₄²⁻, to give Ca(II) with 1 × sulfate, at a net charge of 0", "ligand": {"name": "sulfate", "as_a_neutral_molecule": "H₂SO₄", "SMILES_without_its_movable_protons,_and_with_its_donors_numbered": "[O-:1]S([O-:2])(=[O:3])=[O:4]"}, "about": "An equilibrium in water at 25 °C and infinite dilution, of the sort that decides what wet etches, cleans and polishes dissolve and keep in solution. A complex here has one central atom, and is given in its lowest form found, with whatever number of bound waters that has. Ions and ligands are crossed to fill series, so many of these species would really precipitate, polymerise or react further, or form too slowly to be seen, and none of that is considered.", "series": ["Binding of SO₄²⁻, to give M(II) with 1 × sulfate, at a net charge of 0", "Binding of L, with a charge of −2, to give Ca(II) with 1 × L, at a net charge of 0", "Binding of SO₄²⁻, to give Ca(II) with n × sulfate, at a net charge of +2 − 2n"], "method": {"solvent": "There are two models of the water, both inside a continuum. The fuller one gives each solute 12 explicit outer waters, beyond any that are bound to its centre. The other has no outer waters. The continuum has no hydrogen bonds, and hydrates small or highly charged ions too weakly, so without outer waters a reaction that neutralises charge is often too favourable by many powers of ten.", "structures": "The learned potential OrbMol-v2, with a cheap continuum and corrections from DFT, searched the number of bound waters, the donors, the protons' places, the shape and the conformation. The lowest forms were then relaxed in B3LYP-D4 by PySCF, in C-PCM water with SMD's radii, with def2-SVP on H to F, def2-TZVP on heavier atoms (less the main groups' f functions), and diffuse functions on N, chalcogens and halogens. They were ranked by their free energy in ωB97M-V, the main method, less 8 kJ/mol for each bound water, which is our estimate of its gain from outer waters. The lowest was given outer waters, as were any close second and any likely form with one or two more bound waters, which may last only among outer ones. The lowest of those was then taken, by that method and the potential's vibrations, or by DFT's own where those were in doubt. It's used in every method. The model with no outer waters uses the form from which that cluster was begun, which needn't be its own lowest. Except under its clusters, a species is described below as it is with no outer waters.", "outer_waters": "The learned potential searched about 250 arrangements of the outer waters on that form, and B3LYP-D4 relaxed the whole of the likeliest cluster in which the solute keeps its protons and ligands. Its vibrations are from one-sided differences of DFT's forces, less the potential's estimate of their anharmonic error. A solute X has the chemical potential of X(H₂O)₁₂, less that of (H₂O)₁₂ at a twelfth of the liquid's concentration. One minimum so stands for the liquid's many arrangements. Bound waters may come off as it relaxes, which leaves more than 12 outer ones, and those further ones are subtracted at water's own chemical potential. The solute's conformation isn't searched again among the waters, so it may keep an inner hydrogen bond that they would really open. A free ligand, or an ion with only water's ligands, usually has the mean of two or three independent searches. Any CCSD(T) value with outer waters is ωB97M-V's, plus what CCSD(T) changes in the reaction without them, in which each proton is for this counted as H₃O⁺ less H₂O. There is none if a species has another form among the waters.", "free_energies": "All methods share the terms for nuclear motion: a rigid rotor with B3LYP-D4's unscaled harmonic vibrations, from differences of its forces, with Grimme's free-rotor entropy for modes under about 100 cm⁻¹. Small imaginary wavenumbers, which waters' nearly free turns often give, count as real. The terms include the spin's multiplicity and the symmetry number, which for a complex and its clusters is that of its donors on the nearest ideal polyhedron, halved if it's chiral and its ligand isn't. A linear complex has the whole molecule's, if that is larger. Other forms, conformers and orbital degeneracy aren't counted. Solutes are at 1 mol/L, and water is the pure liquid.", "energies": "Final energies are single points by PySCF, in the def2-TZVPD basis with density fitting, in SMD's continuum of water at 25 °C, with SMD18's radii for Br and I and at least 2 Å for each metal. Elements past Kr have def2's scalar-relativistic core potentials, and there is no other relativity, no spin–orbit coupling and no counterpoise correction. The second continuum is C-PCM, with 1.2 times the van der Waals radii (1.32 Å for H, and at least 2.4 Å for metals) and no surface tensions. The values in a vacuum are on the same structures. There most ions with two or more negative charges don't bind their last electrons, which only the basis holds in.", "water": "With outer waters, a water molecule's chemical potential is the step from (H₂O)₁₂ to (H₂O)₁₃, by the means of about 16 searches of each. Without them, it's that of one molecule in the continuum, at 55.34 mol/L.", "properties": "Charges, spins and Wiberg's bond orders are of ωB97M-V's orbitals in SMD, in intrinsic atomic orbitals that are built on the free atoms' Hartree–Fock orbitals. The frontier levels are that calculation's too, where the lowest empty one is often a diffuse state, and the dipole is about the centre of mass.", "tests": "Of 464 species that were searched again with twice the starts, 13 came out over 14 kJ/mol lower with outer waters, which is 2.5 powers of ten in a constant, and 13 as much higher. The largest fall was 25 kJ/mol. Of 925 searches of outer waters on ions that had several, 1 ended over 25 kJ/mol above their middle one, or the lower of two. Such a stray is left out, but wouldn't be noticed in a complex with a ligand, which nearly always has only one. In 189 reactions with no outer waters, ωB97M-V/def2-QZVPPD was 2.9 kJ/mol from the main method on average (4.2% of their free energies' mean size). In 189 reactions with no outer waters, ωB97M-V by Psi4 was 0.9 kJ/mol from the main method on average (1.3% of their free energies' mean size).", "runs": "The runs below include those on rival forms, whose warnings needn't apply to the forms that are used."}, "results": [{"model": "with 12 outer waters", "equation": "[Ca(H₂O)₈]²⁺ + SO₄²⁻ ⇌ [Ca(SO₄)(H₂O)₇] + H₂O", "known_error": "Against 553 binding constants that were measured, or follow from measured constants, ωB97M-V's values with 12 outer waters were 2.5 powers of ten off on average (50% of their mean size), with a mean error of +1.8. The other methods' average misses were: PBE0-D3(BJ) 3.3, r²SCAN-D4 2.9, CCSD(T) 2.5 (on 131). Between like-charged cases that differ only in the ion or the ligand, the 2741 changes were off by 67% of their measured mean size, and 92% of the 1754 of a power of ten or more had the right sign. Within one oxidation state, the 2708 changes were off by 67% of their measured mean size, and 92% of the 1736 of a power of ten or more had the right sign. The check of ωB97M-V, whose marks were 2 powers of ten, 50% and 85%, was missed. For the 270 with a ligand that we class, like this one, as binding by one donor, the mean error was +0.3, with a standard deviation of 1.9. For the 77 with this case's charges, the mean error was +2.1, with a standard deviation of 2.1. For the 14 with this ion, the mean error was +2.7, with a standard deviation of 3.2. For the 24 with this ligand, the mean error was +0.9, with a standard deviation of 1.7.", "scatter": "Independent searches of one solute's outer waters scatter by about 6 kJ/mol, which here is a standard deviation of about 1.4 in the value.", "log₁₀ K of binding": {"ωB97M-V": 4.0, "PBE0-D3(BJ)": 5.7, "r²SCAN-D4": 4.7}, "agreement": "The 3 methods agree in sign, and span 1.7, or 43% of ωB97M-V's value. They share the structures and the model of the water, whose errors aren't in that spread."}, {"model": "with no outer waters", "equation": "[Ca(H₂O)₉]²⁺ + SO₄²⁻ ⇌ [Ca(SO₄)(H₂O)₇] + 2 H₂O", "known_error": "Against 553 binding constants that were measured, or follow from measured constants, ωB97M-V's values with no outer waters were 9.3 powers of ten off on average (185% of their mean size), with a mean error of +9.3. The other methods' average misses were: PBE0-D3(BJ) 10.0, r²SCAN-D4 10.1, LC-ωPBE-D3(BJ) 10.4, CCSD(T) 9.1 (on 188). Between like-charged cases that differ only in the ion or the ligand, the 2741 changes were off by 121% of their measured mean size, and 93% of the 1754 of a power of ten or more had the right sign. Within one oxidation state, the 2708 changes were off by 120% of their measured mean size, and 93% of the 1736 of a power of ten or more had the right sign. The check of ωB97M-V, whose marks were 2 powers of ten, 50% and 85%, was missed. For the 270 with a ligand that we class, like this one, as binding by one donor, the mean error was +6.9, with a standard deviation of 5.1. For the 77 with this case's charges, the mean error was +10.2, with a standard deviation of 3.4. For the 14 with this ion, the mean error was +9.7, with a standard deviation of 5.2. For the 24 with this ligand, the mean error was +8.6, with a standard deviation of 3.5.", "log₁₀ K of binding": {"ωB97M-V": 9.7, "PBE0-D3(BJ)": 10.8, "r²SCAN-D4": 10.7, "LC-ωPBE-D3(BJ)": 10.4}, "agreement": "The 4 methods agree in sign, and span 1.1, or 11% of ωB97M-V's value. They share the structures and the model of the water, whose errors aren't in that spread.", "in_another_continuum": {"ωB97M-V in C-PCM": 13.2}}], "free_energy's_parts_kJ_per_mol": {"ωB97M-V energy in a vacuum": -1484.7, "ωB97M-V SMD solvation": 1423.7, "B3LYP-D4 nuclear motion, with spin and symmetry": 5.8, "total with no outer waters": -55.2, "ωB97M-V change to the model with outer waters": 32.6, "total with 12 outer waters": -22.6}, "species": [{"species": "[Ca(H₂O)₉]²⁺", "spin": "singlet", "coordination_number": 9, "shape": "tricapped trigonal prismatic", "bonds_to_the_centre": [{"donor": "H₂O", "B3LYP-D4_lengths_Å": [2.472, 2.479, 2.487, 2.487, 2.497, 2.512, 2.567, 2.656, 2.677], "ωB97M-V_bond_orders": [0.06, 0.06, 0.05, 0.06, 0.05, 0.05, 0.04, 0.04, 0.04]}], "ωB97M-V_charges_e": {"Ca": 1.75, "H₂O, on average": 0.03}, "most_positive_proton": {"on": "O", "ωB97M-V_charge_e": 0.421, "B3LYP-D4_bond_length_Å": 0.97}, "ωB97M-V_levels_eV": {"highest filled": -11.918, "lowest empty": 0.294}, "ωB97M-V_dipole_D": 3.21, "ωB97M-V_SMD_solvation_energy_kJ_per_mol": -825.2, "B3LYP-D4_zero_point_energy_kJ_per_mol": 558.8, "symmetry_number": 6, "searched": {"relaxations by the learned potential": 264, "constitutions ranked by DFT": 12, "forms that DFT began to relax": 6}, "other_forms": [{"form": "[Ca(H₂O)₈]²⁺", "spin": "singlet", "shape": "square antiprismatic", "donors": {"H₂O": 8}, "free_energy_above_it_with_no_outer_waters_kJ_per_mol": {"ωB97M-V": -18.5, "PBE0-D3(BJ)": -20.8, "r²SCAN-D4": -16.7, "LC-ωPBE-D3(BJ)": -23.5}}, {"form": "[Ca(H₂O)₇]²⁺", "spin": "singlet", "shape": "pentagonal bipyramidal", "donors": {"H₂O": 7}, "free_energy_above_it_with_no_outer_waters_kJ_per_mol": {"ωB97M-V": -15.8, "PBE0-D3(BJ)": -21.1, "r²SCAN-D4": -13.0, "LC-ωPBE-D3(BJ)": -25.9}}], "forms_compared_with_outer_waters": {"about": "Each is from its own search, and as DFT left it. Their free energies are by ωB97M-V and the learned potential's vibrations, and are unsure by about 10 kJ/mol. ", "forms": [{"form": "[Ca(H₂O)₈]²⁺", "spin": "singlet", "shape": "dodecahedral", "donors": {"H₂O": 8}, "free_energy_kJ_per_mol": 0}, {"form": "[Ca(H₂O)₈]²⁺", "spin": "singlet", "shape": "square antiprismatic", "donors": {"H₂O": 8}}]}, "its_clusters_with_outer_waters": [{"its_form_in_this_cluster": {"form": "[Ca(H₂O)₈]²⁺", "spin": "singlet", "shape": "dodecahedral", "donors": {"H₂O": 8}}, "hydrogen_bonds_given_to_the_outer_waters": 13, "hydrogen_bonds_taken_from_them": 6, "ωB97M-V_charge_on_them_e": 0.41, "B3LYP-D4_bonds_to_the_centre_Å": {"H₂O": [2.457, 2.47, 2.472, 2.488, 2.489, 2.501, 2.555, 2.726]}, "ωB97M-V_chemical_potential_less_that_with_no_outer_waters_kJ_per_mol": 3.6}, {"its_form_in_this_cluster": {"form": "[Ca(H₂O)₈]²⁺", "spin": "singlet", "shape": "square antiprismatic", "donors": {"H₂O": 8}}, "hydrogen_bonds_given_to_the_outer_waters": 13, "hydrogen_bonds_taken_from_them": 5, "ωB97M-V_charge_on_them_e": 0.48, "B3LYP-D4_bonds_to_the_centre_Å": {"H₂O": [2.448, 2.454, 2.456, 2.528, 2.542, 2.543, 2.567, 2.571]}, "ωB97M-V_chemical_potential_less_that_with_no_outer_waters_kJ_per_mol": 7.1}]}, {"species": "SO₄²⁻", "spin": "singlet", "ωB97M-V_most_negative_donor's_charge_e": -1.14, "ωB97M-V_levels_eV": {"highest filled": -9.054, "lowest empty": 1.174}, "ωB97M-V_dipole_D": 0.01, "ωB97M-V_SMD_solvation_energy_kJ_per_mol": -984.4, "B3LYP-D4_zero_point_energy_kJ_per_mol": 39.5, "symmetry_number": 12, "searched": {"relaxations by the learned potential": 176, "constitutions ranked by DFT": 1, "forms that DFT began to relax": 1}, "its_clusters_with_outer_waters": [{"hydrogen_bonds_given_to_the_outer_waters": 0, "hydrogen_bonds_taken_from_them": 10, "ωB97M-V_charge_on_them_e": -0.57, "ωB97M-V_chemical_potential_less_that_with_no_outer_waters_kJ_per_mol": -30.4}, {"hydrogen_bonds_given_to_the_outer_waters": 0, "hydrogen_bonds_taken_from_them": 9, "ωB97M-V_charge_on_them_e": -0.55, "ωB97M-V_chemical_potential_less_that_with_no_outer_waters_kJ_per_mol": -24.2}, {"hydrogen_bonds_given_to_the_outer_waters": 0, "hydrogen_bonds_taken_from_them": 10, "ωB97M-V_charge_on_them_e": -0.57, "ωB97M-V_chemical_potential_less_that_with_no_outer_waters_kJ_per_mol": -30.1}]}, {"species": "[Ca(SO₄)(H₂O)₇]", "spin": "singlet", "coordination_number": 8, "shape": "square antiprismatic", "bonds_to_the_centre": [{"donor": "sulfuryl O of SO₄", "B3LYP-D4_lengths_Å": [2.436], "ωB97M-V_bond_orders": [0.07]}, {"donor": "H₂O", "B3LYP-D4_lengths_Å": [2.449, 2.45, 2.469, 2.497, 2.502, 2.523, 2.529], "ωB97M-V_bond_orders": [0.06, 0.06, 0.05, 0.05, 0.05, 0.05, 0.05]}], "ωB97M-V_charges_e": {"Ca": 1.75, "SO₄": -1.74, "H₂O, on average": -0.0}, "most_positive_proton": {"on": "O", "ωB97M-V_charge_e": 0.424, "B3LYP-D4_bond_length_Å": 0.97}, "ωB97M-V_levels_eV": {"highest filled": -9.806, "lowest empty": 0.448}, "ωB97M-V_dipole_D": 27.39, "ωB97M-V_SMD_solvation_energy_kJ_per_mol": -324.3, "B3LYP-D4_zero_point_energy_kJ_per_mol": 488.1, "symmetry_number": 1, "searched": {"relaxations by the learned potential": 660, "constitutions ranked by DFT": 67, "forms that DFT began to relax": 11}, "other_forms": [{"form": "[Ca(SO₄)(H₂O)₅]", "spin": "singlet", "shape": "pentagonal bipyramidal", "donors": {"sulfuryl O of SO₄": 2, "H₂O": 5}, "free_energy_above_it_with_no_outer_waters_kJ_per_mol": {"ωB97M-V": -12.7, "PBE0-D3(BJ)": -14.5, "r²SCAN-D4": -7.9, "LC-ωPBE-D3(BJ)": -20.5}}, {"form": "[Ca(SO₄)(H₂O)₆]", "spin": "singlet", "shape": "capped trigonal prismatic", "donors": {"sulfuryl O of SO₄": 1, "H₂O": 6}, "free_energy_above_it_with_no_outer_waters_kJ_per_mol": {"ωB97M-V": -5.0, "PBE0-D3(BJ)": -8.3, "r²SCAN-D4": -3.8, "LC-ωPBE-D3(BJ)": -10.0}}], "B3LYP-D4_harmonic_wavenumbers_cm⁻¹": "38 48 65 75 81 101 104 107 111 117 119 131 132 138 146 149 153 169 172 183 193 200 207 211 218 228 234 238 259 265 278 313 328 351 363 390 396 407 426 434 450 469 485 514 575 583 602 704 749 794 949 1011 1040 1120 1564 1575 1576 1578 1584 1597 1624 3394 3452 3501 3703 3768 3770 3772 3818 3820 3821 3828 3846 3847 3849", "B3LYP-D4_atoms_Å": "Ca 0.000 0.000 0.000; O 1.890 -1.379 0.679; S 1.752 -2.591 1.552; O 0.891 -2.210 2.721; O 1.062 -3.649 0.764; O 3.072 -3.043 2.012; O -0.646 2.361 0.111; O -2.299 0.078 -0.896; O -0.095 -2.159 -1.251; O 0.374 0.524 2.445; O -1.433 -1.439 1.461; O 0.351 0.609 -2.346; O 2.180 1.267 0.091; H 2.703 0.491 0.363; H -1.911 -2.149 1.007; H 0.844 1.408 -2.587; H 1.111 1.132 2.609; H -1.583 2.605 0.167; H -0.963 -2.493 -1.520; H -3.056 0.006 -0.294; H -0.782 -1.894 2.044; H 0.658 -0.073 -2.963; H 0.685 -0.351 2.770; H 2.604 1.591 -0.718; H 0.263 -2.828 -0.618; H -0.189 2.972 0.708; H -2.553 0.756 -1.540", "forms_compared_with_outer_waters": {"about": "Each is from its own search, and as DFT left it. Their free energies are by ωB97M-V and B3LYP-D4's vibrations, since the learned potential's were in doubt here.", "forms": [{"form": "[Ca(SO₄)(H₂O)₇]", "spin": "singlet", "shape": "square antiprismatic", "donors": {"sulfuryl O of SO₄": 1, "H₂O": 7}, "free_energy_kJ_per_mol": 0}, {"form": "[Ca(SO₄)(H₂O)₅]", "spin": "singlet", "shape": "capped trigonal prismatic", "donors": {"sulfuryl O of SO₄": 2, "H₂O": 5}, "free_energy_kJ_per_mol": 10}]}, "its_clusters_with_outer_waters": [{"hydrogen_bonds_given_to_the_outer_waters": 10, "hydrogen_bonds_taken_from_them": 7, "ωB97M-V_charge_on_them_e": 0.15, "B3LYP-D4_bonds_to_the_centre_Å": {"sulfuryl O of SO₄": [2.451], "H₂O": [2.414, 2.485, 2.499, 2.507, 2.52, 2.554, 2.572]}, "ωB97M-V_chemical_potential_less_that_with_no_outer_waters_kJ_per_mol": -8.4}], "the_first_cluster's_B3LYP-D4_atoms_Å": "Ca 0.000 0.000 0.000; O 1.281 -1.900 0.868; S 0.897 -3.262 1.323; O 0.052 -3.145 2.551; O 0.102 -3.932 0.252; O 2.110 -4.055 1.626; O -0.205 2.546 -0.039; O -2.355 0.537 -0.672; O -0.310 -1.903 -1.567; O 0.408 0.681 2.280; O -1.691 -1.251 1.480; O 0.473 0.689 -2.378; O 2.382 0.716 -0.244; H 3.139 0.180 0.120; H -2.222 -1.923 0.993; H 0.182 1.578 -2.673; H 0.522 1.584 2.646; H -0.868 2.872 0.614; H -1.245 -1.959 -1.865; H -2.886 0.793 0.109; H -1.156 -1.804 2.091; H 0.105 0.062 -3.018; H 0.560 0.057 3.026; H 2.525 0.766 -1.202; H -0.160 -2.717 -1.036; H 0.648 2.941 0.249; H -2.600 1.158 -1.397; O 0.660 3.343 3.116; H -0.239 3.495 2.756; H 1.266 3.488 2.361; O -3.187 -0.265 -4.412; H -3.066 0.600 -3.955; H -2.417 -0.352 -4.994; O 4.418 -3.336 0.399; H 3.564 -3.622 0.812; H 4.331 -3.561 -0.539; O -1.924 3.304 1.955; H -2.451 2.473 2.052; H -2.567 4.013 1.809; O 4.429 -0.645 0.827; H 4.448 -1.619 0.635; H 5.294 -0.313 0.544; O 0.843 -1.185 4.266; H 0.567 -1.957 3.712; H 0.195 -1.146 4.985; O -3.047 -1.747 -2.060; H -3.134 -1.363 -2.963; H -2.936 -0.955 -1.484; O -2.711 -3.498 0.167; H -2.868 -3.110 -0.715; H -1.766 -3.763 0.165; O -3.234 0.907 1.981; H -4.088 0.710 2.394; H -2.709 0.068 2.005; O -2.954 2.046 -2.896; H -3.711 2.651 -2.890; H -2.145 2.617 -2.907; O 2.339 3.237 0.824; H 2.862 3.865 0.303; H 2.522 2.343 0.442; O -0.564 3.243 -2.600; H -0.193 4.100 -2.856; H -0.448 3.157 -1.615"}], "run_times": ["a search by a learned potential (OrbMol-v2, with a cheap continuum), with single points by B3LYP-D4 in C-PCM water in PySCF, 3 runs (3 to 28 atoms): 18 to 263 s each on 8 vCPUs (AMD EPYC).", "relaxation of the likeliest forms by B3LYP-D4 in C-PCM water, in PySCF, 3 runs (21 to 28 atoms): 233 to 1,302 s each on 8 vCPUs (AMD EPYC).", "a search by a learned potential (OrbMol-v2, with a cheap continuum), with single points and forces by B3LYP-D4 in C-PCM water in PySCF (28 atoms): 265 s on 8 vCPUs (AMD EPYC).", "relaxation of the likeliest forms by B3LYP-D4 in C-PCM water, in PySCF, 2 runs (3 to 5 atoms): 17 to 28 s each on 4 vCPUs (AMD EPYC).", "vibrations by B3LYP-D4 in C-PCM water, in PySCF, 2 runs (3 to 5 atoms): 5 to 33 s each on 4 vCPUs (AMD EPYC).", "def2-TZVPD single points in PySCF, in four functionals in SMD water, and in ωB97M-V also in C-PCM and a vacuum, 10 runs (3 to 28 atoms): 11 to 1,006 s each on 4 vCPUs (AMD EPYC, Intel Xeon).", "vibrations by B3LYP-D4 in C-PCM water, in PySCF, 7 runs (21 to 28 atoms): 368 to 975 s each on 16 vCPUs (AMD EPYC, Intel Xeon).", "a search of outer waters by a learned potential (OrbMol-v2, with a cheap continuum), 9 runs (41 to 64 atoms): 677 to 1,670 s each on 32 vCPUs (AMD EPYC).", "relaxation with outer waters by B3LYP-D4 in C-PCM water, in PySCF, 8 runs (41 to 64 atoms): 546 to 1,548 s each on 16 vCPUs (AMD EPYC, Intel Xeon).", "def2-TZVPD single points in PySCF, in three functionals in SMD water, 6 runs (57 to 64 atoms): 722 to 1,137 s each on 32 vCPUs (AMD EPYC).", "vibrations with outer waters by B3LYP-D4 in C-PCM water, in PySCF, 16 runs (41 to 64 atoms): 1,433 to 3,327 s each on 32 vCPUs (AMD EPYC, Intel Xeon).", "def2-TZVPD single points in PySCF, in three functionals in SMD water, 3 runs (41 atoms): 486 to 652 s each on 16 vCPUs (AMD EPYC).", "a search by a learned potential (OrbMol-v2, with a cheap continuum), with single points by B3LYP-D4 in C-PCM water in PySCF (27 atoms): 477 s on 16 vCPUs (AMD EPYC).", "relaxation of the likeliest forms by B3LYP-D4 in C-PCM water, in PySCF (27 atoms): 1,118 s on 16 vCPUs (AMD EPYC).", "a search by a learned potential (OrbMol-v2, with a cheap continuum), with single points and forces by B3LYP-D4 in C-PCM water in PySCF, 2 runs (27 atoms): 627 to 739 s each on 16 vCPUs (AMD EPYC).", "def2-TZVPD single points in PySCF, in four functionals in SMD water, and in ωB97M-V also in C-PCM and a vacuum, 2 runs (27 atoms): 702 to 830 s each on 8 vCPUs (AMD EPYC).", "relaxation with outer waters by B3LYP-D4 in C-PCM water, in PySCF (63 atoms): 780 s on 32 vCPUs (AMD EPYC)."]}